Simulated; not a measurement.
{"formula": "BaCa2Au", "space_group": "Cmcm", "property": "relaxed structure and formation energy", "method": {"name": "r²SCAN", "program": "our DFT code", "known_error": "On alloys and other crystals with few anions or none in our tests, it missed measured formation enthalpies by 0.05 eV per atom and volumes by 1.5% on average. Its competing phases and elements may have used any of our builds. Put on one zero, their energies agreed within 0.13 meV per atom in nine of ten, but about one magnetic run in fifty ended in another state."}, "notes": ["A learned potential took the relaxation's first steps, and DFT finished it. No distortion of lower symmetry was looked for, except any that an order of spins or orbitals brings, so the crystal may be unstable against one.", "The values with spin–orbit coupling rest on a further run, with no atom moved and the spins started along c. All the others leave it out. In our tests on six compounds, our DFT code and VASP differed by 0.01 eV per atom on average in the coupling's effect on the formation energy.", "The hull is built from a list of measured and predicted phases of these elements, in the same method. Most of those were relaxed by a learned potential and then loosely by DFT, which in a few left the potential's cell as it was.", "In our tests the cohesive energies of 22 transition metals missed by 0.4 eV per atom on average, and a compound carries its elements' errors in proportion.", "The states at the Fermi level are averaged over about 0.1 eV.", "The formation energy is relative to bcc Ba, fcc Ca and fcc Au.", "Our list of phases has no other structure of this formula, so none was compared."], "caution": "Some of these results are doubtful; see the notes after them.", "values": {"formation_energy_eV_per_atom": -0.444, "energy_above_hull_meV_per_atom": 44, "cohesive_energy_eV_per_atom": 2.85, "band_gap_eV": 0.0, "states_at_fermi_level_per_eV_per_atom": 0.95, "unenhanced_sommerfeld_coefficient_mJ_per_K2_per_mol_of_atoms": 2.25, "density_g_per_cm3": 4.55, "volume_Å3_per_atom": 37.8, "magnetic_order": "ferromagnetic", "kind_of_order_is_decided_in_this_method": false, "net_moment_μB_per_formula_unit": 0.13, "formation_energy_with_spin_orbit_eV_per_atom": -0.457, "band_gap_with_spin_orbit_eV": 0.0, "dimensions_of_bonding": 3, "is_polar": false, "nearest_neighbours_Å": {"Ca–Au": 3.1, "Ba–Au": 3.38}, "neighbours": {"Ba": "2 Au at 3.38 Å (79° apart), 10 Ca (4 at 4.01, 4 at 4.28 and 2 at 4.31 Å) and 2 Ba at 4.32 Å", "Ca": "3 Au (2 at 3.10 and 1 at 3.36 Å), 3 Ca (1 at 3.55 and 2 at 3.64 Å) and 5 Ba (2 at 4.01, 2 at 4.28 and 1 at 4.31 Å)", "Au": "6 Ca (4 at 3.10 and 2 at 3.36 Å) and 2 Ba at 3.38 Å"}, "energy_above_that_mixture_meV_per_atom": 44}, "structure": {"cell": {"a": 4.324, "b": 14.339, "c": 9.755}, "sites": [["Ba", "4c", 0, 0.067, 0.25], ["Ca", "8f", 0, 0.341, 0.0681], ["Au", "4c", 0, 0.7484, 0.25]], "relaxed_in": "r²SCAN", "before_relaxation": {"source": "a calculated one from the Alexandria database", "space_group": "Cmcm", "cell": {"a": 4.543, "b": 13.553, "c": 9.701}, "sites": [["Ba", "4c", 0, 0.0627, 0.25], ["Ca", "8f", 0, 0.3441, 0.0629], ["Au", "4c", 0, 0.7575, 0.25]]}}, "notes_on_the_results": {"notes": ["The magnetic order is undecided, since no order with opposed spins was tried. DFT often gives a metal weak moments that the real one lacks, so this one's may not be real.", "Its states at the Fermi level have no value with spin–orbit coupling, since the ground state and the further runs with it and without it don't all have the same net moment, which may or may not be the coupling's doing."]}, "run_times": {"relaxation_and_ground_state": ["The learned potential PET-MAD, first guess at the structure, which DFT may not use (8 atoms): 11 s on 4 vCPUs (AMD EPYC).", "Our DFT code, r²SCAN single point, 4 runs (8 atoms): from 10 s (120 k-points, light settings) to 40 s (120 k-points, spin-polarised, light settings) on 4 vCPUs (AMD EPYC), summing to 1.8 min.", "Our DFT code, r²SCAN relaxation, 3 runs (8 atoms, spin-polarised): from 27 s (144 k-points, 2 steps) to 98 s (288 k-points, 5 steps) on 16 vCPUs (AMD EPYC), summing to 3.1 min.", "Our DFT code, r²SCAN single point with band energies (8 atoms, 288 k-points, bands at 166 k-points, spin-polarised): 47 s on 16 vCPUs (AMD EPYC).", "Our DFT code, r²SCAN single point with density of states (8 atoms, 81 k-points, 648-point k-mesh for the density of states, spin-polarised): 29 s on 16 vCPUs (AMD EPYC).", "Our DFT code, r²SCAN+SOC single point with density of states (8 atoms, 81 k-points, 648-point k-mesh for the density of states): 92 s on 16 vCPUs (AMD EPYC).", "Together these used 1.7 vCPU-hours."]}}